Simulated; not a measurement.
{"formula": "LaNi4Si", "space_group": "Cmmm", "property": "phonon spectrum", "method": {"name": "harmonic phonons by finite displacements in r²SCAN", "program": "The DFT code for the forces and phonopy 4.13 for the interpolation, with our own scripts for the force constants and sums", "known_error": "In our tests on crystals that r²SCAN makes metals without moments, the entropy at 298 K was typically 2% from the measured one and at worst 13% too low (13 crystals), the highest optical frequency at Γ, without any longitudinal shift, typically 4% and at worst 14% (14), and the zone's boundary wasn't tested."}, "notes": ["The force constants are from frozen waves at 12 distinct wavevectors, on a superlattice that is at least 13 Å across.", "The electrons are smeared by 0.15 eV, which weakens any anomaly that comes from the Fermi surface.", "The sums over the modes are given whether or not the crystal survives to each temperature, and leave out anharmonicity, thermal expansion and the electrons' part.", "The k-points can move a metal's low modes far: in our tests a denser mesh raised one by half in one metal, and made a large imaginary one real in another.", "An instability that the Fermi surface causes between the calculated wavevectors could be missed, as could a weak one to a uniform strain.", "The Debye temperature is that of a Debye spectrum with the same mean frequency, and can lie far from the usual one, which rests on the sound waves.", "The dispersion's lines are in the reciprocal axes of the conventional cell, and run from Γ up to the wave that doubles the primitive cell. A point with * is interpolated, which is least sure for the lowest branches, and can make a real mode imaginary.", "Wavevectors q are in the reciprocal axes of the conventional cell. After ≡ comes the shortest equivalent one."], "structure": {"cell": {"a": 5.213, "b": 8.218, "c": 3.957}, "sites": [["La", "2a", 0, 0, 0], ["Ni", "4f", 0.25, 0.25, 0.5], ["Ni", "4i", 0, 0.342, 0], ["Si", "2c", 0.5, 0, 0.5]], "relaxed_in": "r²SCAN", "starting_structure": "a calculated one from the Materials Project"}, "values": {"has_imaginary_modes": false, "highest_frequency_cm-1": 367, "optical_frequencies_at_gamma_cm-1": [97, 119, 133, 136, 139, 156, 188, 203, 211, 214, 218, 237, 272, 333, 367], "frequencies_at_zone_boundary_cm-1": {"q = (1, 0, 0) ≡ (0, 1, 0)": [70, 74, 90, 107, 111, 144, 147, 162, 167, 180, 198, 204, 220, 230, 252, 265, 330, 360], "q = (1, 0, 1/2) ≡ (0, 1, 1/2)": [72, 104, 106, 135, 139, 143, 144, 164, 176, 183, 186, 192, 217, 226, 244, 270, 341, 345], "q = (1/2, 1/2, 0)": [80, 81, 96, 122, 122, 135, 139, 142, 152, 154, 203, 204, 224, 226, 252, 265, 327, 364], "q = (0, 0, 1/2)": [80, 100, 105, 117, 124, 127, 159, 164, 177, 183, 183, 186, 210, 219, 225, 263, 345, 357], "q = (1/2, 1/2, 1/2)": [86, 100, 114, 120, 136, 138, 143, 155, 168, 175, 183, 186, 217, 221, 250, 255, 344, 351]}, "dispersion_cm-1": {"(ζ, 0, 0)": {"ζ = 0": [0, 0, 0, 97, 119, 133, 135, 139, 156, 188, 203, 211, 214, 218, 237, 272, 333, 367], "ζ = 1/4*": [37, 52, 78, 103, 108, 137, 137, 148, 156, 181, 193, 210, 211, 234, 237, 272, 332, 367], "ζ = 1/2": [68, 80, 114, 119, 125, 135, 136, 145, 150, 167, 197, 213, 213, 226, 252, 266, 328, 364], "ζ = 3/4*": [79, 88, 90, 114, 120, 141, 145, 159, 159, 166, 198, 215, 219, 223, 257, 261, 327, 362], "ζ = 1": [70, 74, 90, 107, 111, 144, 147, 162, 167, 180, 198, 204, 220, 230, 252, 265, 330, 360]}, "(0, ζ, 0)": {"ζ = 0": [0, 0, 0, 97, 119, 133, 135, 139, 156, 188, 203, 211, 214, 218, 237, 272, 333, 367], "ζ = 1/4*": [23, 25, 53, 98, 120, 120, 139, 146, 157, 190, 203, 210, 212, 213, 245, 270, 332, 367], "ζ = 1/2": [45, 49, 100, 102, 106, 119, 142, 149, 159, 196, 199, 202, 212, 218, 255, 264, 331, 365], "ζ = 3/4*": [62, 67, 96, 106, 112, 137, 148, 153, 161, 185, 202, 203, 216, 226, 256, 262, 330, 362], "ζ = 1": [70, 74, 90, 107, 111, 144, 147, 162, 167, 180, 198, 204, 220, 230, 252, 265, 330, 360]}, "(0, 0, ζ)": {"ζ = 0": [0, 0, 0, 97, 119, 133, 135, 139, 156, 188, 203, 211, 214, 218, 237, 272, 333, 367], "ζ = 1/8*": [26, 36, 59, 106, 125, 129, 136, 139, 157, 185, 205, 206, 211, 214, 239, 271, 337, 365], "ζ = 1/4*": [51, 69, 99, 118, 127, 135, 137, 148, 162, 179, 189, 204, 205, 211, 240, 269, 345, 358], "ζ = 3/8*": [71, 94, 105, 118, 122, 132, 159, 164, 172, 172, 189, 193, 195, 217, 235, 265, 349, 354], "ζ = 1/2": [80, 100, 105, 117, 124, 127, 159, 164, 177, 183, 183, 186, 210, 219, 225, 263, 345, 357]}}, "density_of_states": {"bin_width_cm-1": 20, "percent_of_modes": [0, 0, 1, 5, 6, 9, 12, 11, 8, 10, 10, 6, 7, 3, 0, 0, 3, 7, 2]}, "mean_frequency_cm-1": 184, "mean_frequency_by_element_cm-1": {"La": 111, "Ni": 175, "Si": 289}, "debye_temperature_of_the_mean_frequency_K": 352, "widest_gap_cm-1": 55, "branch_groups": [{"branches": 16, "range_cm-1": [0, 272], "kinetic_energy_percent": {"Ni": 72, "La": 19}}, {"branches": 2, "range_cm-1": [327, 367], "kinetic_energy_percent": {"Si": 78, "Ni": 21}}], "zero_point_energy_meV_per_atom": 34.1, "vibrational_free_energy_meV_per_atom": {"50 K": 34, "100 K": 31, "200 K": 14, "298 K": -14, "600 K": -141, "1000 K": -368}, "vibrational_entropy_J_per_K_mol_atoms": {"50 K": 2.5, "100 K": 9.6, "200 K": 22.4, "298 K": 31.3, "600 K": 48.0, "1000 K": 60.6}, "isochoric_heat_capacity_J_per_K_mol_atoms": {"50 K": 6.0, "100 K": 14.7, "200 K": 21.3, "298 K": 23.2, "600 K": 24.5, "1000 K": 24.8}, "isochoric_specific_heat_at_298_K_J_per_g_K": 0.346, "mean_on_site_force_constant_N_per_m": {"La": 113, "Ni": 118, "Si": 147}, "rms_displacement_along_one_axis_at_298_K_Å": {"La": 0.079, "Ni": 0.081, "Si": 0.074}, "rms_displacement_along_one_axis_at_0_K_Å": {"La": 0.035, "Ni": 0.043, "Si": 0.048}, "rms_displacement_by_axis_at_298_K_Å": {"La": {"a": 0.073, "b": 0.081, "c": 0.082}, "Ni": {"a": 0.086, "b": 0.084, "c": 0.071}, "Si": {"a": 0.08, "b": 0.075, "c": 0.067}}}, "ground_state": {"method": "r²SCAN", "program": "dft", "energy_above_hull_meV_per_atom": 0, "magnetic_order": "none"}, "notes_on_the_results": {"notes": ["The zone's boundary is listed only where a wave doubles the cell. The softest mode there has 62% of its kinetic energy on La and 36% on Ni, and moves the atoms mostly along a. La moves furthest."]}, "run_times": {"this_property": ["r²SCAN single point (6 atoms, 1,440 k-points): 29 s on 4 vCPUs (AMD EPYC).", "r²SCAN single point, 63 runs: from 21 s (6 atoms, 1,440 k-points) to 2.6 min (24 atoms, 360 k-points) on 16 vCPUs (AMD EPYC), summing to 92 min.", "phonopy, phonon spectrum and thermal properties from given force constants (6 atoms): 2 s on 4 vCPUs (AMD EPYC).", "phonopy, phonon density of states from given force constants (6 atoms): 2 s on 4 vCPUs (AMD EPYC).", "phonopy, phonon dispersion from given force constants (6 atoms): 2 s on 4 vCPUs (AMD EPYC).", "Together these used 25 vCPU-hours."]}}